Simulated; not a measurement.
{"formula": "Sr3Ca3Au4", "space_group": "Amm2", "property": "Mössbauer parameters", "of": {"nucleus": "197Au"}, "method": {"name": "r²SCAN", "program": "dft", "known_error": "Those of linear gold(I) were 11 to 38% too small, and those of square-planar gold(III) up to 1.9 mm/s off, most of all where the measured one is near zero."}, "notes": ["Spin–orbit coupling is left out, which can move the gradients at and beside Au. In our tests it moved some heavy elements' by next to nothing, and Bi's in Bi₂Se₃ by over half.", "Where the asymmetry is near 1, the signs and Vzz's axis say little.", "The line was fitted to shifts from −1.47 to +2.45 mm/s, so one outside that range may be further off."], "values": {"sites": {"Au1": {"isomer_shift_mm_per_s": null, "quadrupole_splitting_mm_per_s": 0.62, "Vzz_1e21_V_per_m2": 5.67, "asymmetry": 0.48, "Vzz_axis": "along a"}, "Au2": {"isomer_shift_mm_per_s": null, "quadrupole_splitting_mm_per_s": 0.66, "Vzz_1e21_V_per_m2": 5.45, "asymmetry": 0.96, "Vzz_axis": "along b"}, "Au3": {"isomer_shift_mm_per_s": null, "quadrupole_splitting_mm_per_s": -1.13, "Vzz_1e21_V_per_m2": -10.3, "asymmetry": 0.49, "Vzz_axis": "at 26° to its shortest bond (to Au)"}}}, "structure": {"cell": {"a": 4.45, "b": 11.527, "c": 11.587}, "sites": [["Sr", "2a", 0, 0, 0], ["Sr", "4d", 0, 0.1635, 0.3409], ["Ca", "2a", 0, 0, 0.6755], ["Ca", "4e", 0.5, 0.2467, 0.5915], ["Au", "2b", 0.5, 0, 0.2054], ["Au", "2b", 0.5, 0, 0.4827], ["Au", "4e", 0.5, 0.1292, 0.835]], "relaxed_in": "r²SCAN", "starting_structure": "a calculated one from the Alexandria database"}, "ground_state": {"method": "r²SCAN", "program": "dft", "energy_above_hull_meV_per_atom": 23, "magnetic_order": "none"}, "notes_on_the_results": {"notes": ["The parameters are for atoms at rest. Velocities are for the γ ray of 77.3 keV. The splitting has the sign of eQVzz, for the ground level's tabulated quadrupole moment Q of +547 mb (Stone, IAEA, INDC(NDS)-0833, 2021). A site's number counts its element's sites in the structure's order.", "At Au1 the isomer shift comes out as +7.15 mm/s.", "At Au2 the isomer shift comes out as +7.08 mm/s.", "At Au3 the isomer shift comes out as +6.80 mm/s.", "By Löwdin's projections in the DFT code, Au1's d orbitals hold 9.71 electrons, and dxy + dx²−y² − (dxz + dyz)/2 − dz² is 0.00, with z along the axis of Vzz; Au2's d orbitals hold 9.71 electrons, and dxy + dx²−y² − (dxz + dyz)/2 − dz² is +0.01, with z along the axis of Vzz; Au3's d orbitals hold 9.71 electrons, and dxy + dx²−y² − (dxz + dyz)/2 − dz² is 0.00, with z along the axis of Vzz. These counts move charge from anions to cations, so they compare only between sites with like neighbours, and to about 0.03 electron. A positive imbalance makes Vzz more positive, but uneven p orbitals, which aren't counted, often outweigh it.", "The isomer shift is against a source in Pt, from the density at the nucleus by a straight line that is fitted to the measured shifts of 12 sites. It misses those by nearly a fifth of their range, so the shift isn't given as a value."]}, "run_times": {"this_property": ["r²SCAN single point with electric field gradients (10 atoms, 1,300 k-points): 6.8 min on 4 vCPUs (Intel Xeon).", "r²SCAN single point with electric field gradients on a coarser k-mesh as a check (10 atoms, 640 k-points): 3.6 min on 4 vCPUs (Intel Xeon).", "r²SCAN single point (10 atoms, 288 k-points): 66 s on 4 vCPUs (AMD EPYC).", "Together these used 46 vCPU-minutes."]}}